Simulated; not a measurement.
{"formula": "CuAlSe2", "space_group": "I-42d", "property": "relaxed structure and ground state", "method": {"name": "LAK", "program": "VASP 6.6.1", "in_general": "The crystal is relaxed with density functional theory in VASP, a plane-wave PAW code, using LAK, a meta-GGA functional, with spin. DFT starts from a learned potential's guess (PET-MAD or PET-OMat) where that lies near the starting structure, and from the starting structure too where the guess goes far. A few collinear magnetic orders are tried wherever a moment survives, and the relaxation keeps the starting symmetry unless such an order lowers it. All this is at 0 K, for perfectly ordered crystals, without zero-point energy, spin–orbit coupling, a Hubbard U or long-range dispersion forces. VASP gives the energies, forces and stresses, and our own optimiser moves the atoms and the cell, with the stress corrected for the finite cutoff."}, "values": {"volume_Å3_per_atom": 22.54, "density_g_per_cm3": 4.58, "formation_energy_eV_per_atom": -0.751, "band_gap_eV": 1.68, "least_direct_gap_eV": 1.68, "magnetic_order": "none"}, "structure": {"cell": {"a": 5.689, "c": 11.147}, "sites": [["Cu", "4a", 0, 0, 0], ["Al", "4b", 0, 0, 0.5], ["Se", "8d", 0.2586, 0.25, 0.125]], "relaxed_in": "LAK", "starting_structure": "a measured one from the Crystallography Open Database", "before_relaxation": {"space_group": "I-42d", "cell": {"a": 5.617, "c": 10.922}, "sites": [["Cu", "4a", 0, 0, 0], ["Al", "4b", 0, 0, 0.5], ["Se", "8d", 0.26, 0.25, 0.125]]}}, "measured": ["Measured at an unlisted temperature: a = 5.617 Å and c = 10.922 Å (Hahn et al., Zeitschrift für anorganische und allgemeine Chemie 271, 153, 1953; COD 1542202). The relaxed volume is 4.7% larger. In the measured cell, the relaxed fractional coordinates put every atom within 0.01 Å of its measured place."], "notes_on_the_results": {"notes": ["Relaxed CuAlSe₂: space group I-42d, 8 atoms in the primitive cell, 22.54 Å³ per atom, 4.58 g/cm³", "Neighbours: Cu has 4 Se at 2.48 Å [CuSe₄ tetrahedron]. Al has 4 Se at 2.42 Å [AlSe₄ tetrahedron]. Se has 2 Al at 2.42 Å and 2 Cu at 2.48 Å. The shortest Cu–Cu distance is 3.98 Å, Cu–Al 3.98 Å and Al–Al 3.98 Å.", "Formation energy: −0.751 eV per atom, from fcc Cu (space group Fm-3m), fcc Al (space group Fm-3m) and trigonal Se (space group P3_121).", "Magnetism: no moments survive from a start with parallel spins.", "Band gap (LAK): 1.68 eV, direct, at Γ."]}, "run_times": {"this_calculation": ["VASP, LAK single point, 2 runs (8 atoms): 1.7 min (147 k-points) and 3.3 min (32 k-points, spin-polarised, light settings) on 4 vCPUs (Intel Xeon).", "The learned potential PET-OMat, finite-difference Hessian to precondition DFT's relaxation (8 atoms): 8 s on 4 vCPUs (AMD EPYC).", "VASP, LAK relaxation (8 atoms, 32 k-points, 4 steps): 6.0 min on 4 vCPUs (Intel Xeon).", "VASP, LAK single point with band energies (8 atoms, 75 k-points, bands at 41 k-points): 5.4 min on 4 vCPUs (Intel Xeon).", "Together these used 66 vCPU-minutes."]}}